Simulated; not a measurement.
{"formula": "K7PbBi2B15O30", "space_group": "R32", "property": "refractive index and optical absorption", "method": {"name": "r²SCAN by independent particles, moved to HSE06's gap, without excitons, local fields, phonons or spin–orbit coupling", "program": "dft", "known_error": "In our tests on 54 crystals with direct gaps over 1.2 eV, it missed the refractive index measured below the gap by 3% on average, while Abbe numbers were about a quarter too high, and absorption near the edge was often only half the measured."}, "notes": ["If p, d or f levels of Pb and Bi form a band edge, spin–orbit coupling mixes them, which can brighten a weak or forbidden transition, though not one that parity forbids, and can shrink the spread between polarisations.", "The onsets share the error of HSE06's gap. In our tests on 56 compounds of Tl, Pb or Bi, HSE06 without spin–orbit coupling missed the measured gap by 0.5 eV on average, and was usually too wide.", "Coordinates of k are in the reciprocal axes of the conventional cell.", "The remaining notes are on the crystal's structure and ground state.", "With spin–orbit coupling a gap in r²SCAN is usually too narrow, so it needn't be nearer the real one than the gap without."], "caution": "Some of these results are doubtful; see the notes after them.", "values": {"refractive_index_at_long_wavelengths": 1.63, "electronic_permittivity": 2.64, "refractive_index_at_589_nm": 1.65, "refractive_index_at_589_nm_by_polarisation": {"across c": 1.64, "along c": 1.66}, "birefringence_at_long_wavelengths": 0.014, "birefringence_at_589_nm": 0.015, "abbe_number": 41, "onset_of_direct_absorption_at_1_per_μm_eV": 5.37, "onset_above_band_gap_eV": 0.84, "onset_of_direct_absorption_at_10_per_μm_eV": 5.77, "direct_absorption_at_589_nm_per_μm": 0, "efficiency_of_an_ideal_solar_cell_0.5_μm_thick_by_direct_absorption_percent": 0.0}, "structure": {"cell": {"a": 13.327, "c": 15.397}, "sites": [["K", "3a", 0, 0, 0], ["K", "9d", 0.4878, 0, 0], ["K", "9e", 0.4721, 0, 0.5], ["Pb", "3b", 0, 0, 0.5], ["Bi", "6c", 0, 0, 0.265], ["B", "9d", 0.7485, 0, 0], ["B", "18f", 0.083, 0.557, 0.2839], ["B", "18f", 0.0971, 0.5634, 0.7993], ["O", "18f", 0.0094, 0.8186, 0.0771], ["O", "18f", 0.0185, 0.4952, 0.2117], ["O", "18f", 0.034, 0.5974, 0.3432], ["O", "18f", 0.0493, 0.1434, 0.6265], ["O", "18f", 0.0579, 0.1766, 0.1958]], "relaxed_in": "r²SCAN", "starting_structure": "a calculated one from the Materials Cloud three-dimensional crystals database, as copied in the data set Massive Atomic Diversity"}, "ground_state": {"method": "r²SCAN", "program": "dft", "energy_above_hull_meV_per_atom": 19, "magnetic_order": "none"}, "notes_on_the_results": {"notes": ["Every transition is moved up by 0.86 eV, which makes the least direct gap 4.69 eV, as in HSE06. The band gap in HSE06 is 4.53 eV, and without phonons nothing is absorbed between the two.", "The transition across r²SCAN's least direct gap, at the zone-boundary point k = (0.5, 0.5, 0), is weak: its Kane energy 2|p|²/m is 0.04 eV, as a mean over polarisations (0.06 across c and 0.00 along c). The first transition at that point whose mean Kane energy is 1 eV or more lies 1.10 eV higher.", "Direct absorption that is under 1 per μm, but can still matter in a thick piece, begins at the least direct gap of 4.69 eV.", "Some polarisation reaches 1 per μm at 5.14 eV, but from 5.17 to 5.34 eV none does, and only at 5.46 eV do they all. By axis, it is first reached at 5.14 eV across c and 5.34 eV along c. In between, the strongest absorption falls back to 0.45 per μm, at 5.32 eV.", "Up to 12 eV, the mean ε₂, smoothed by 0.1 eV, has 5 peaks, of which the lowest in energy and the most prominent are 1.8 at 6.3 eV, 2.5 at 7.8 eV, 1.9 at 8.9 eV and 2.1 at 10.7 eV.", "Spin–orbit coupling, which is left out, narrows the least direct gap by 0.77 eV, and may move the onsets by as much.", "A weaker band lies below the main absorption, and the onset at 1 per μm may be either's.", "The remaining notes are on the crystal's structure and ground state.", "The ground state's band edges weren't searched for again with spin–orbit coupling, so its gap with that may be too wide.", "Without spin–orbit coupling, a wide gap in r²SCAN of an oxide of Bi is typically within about 10% of the measured edge of absorption."]}, "run_times": {"this_property": ["HSE06 single point (55 atoms, 2×2×2 k-mesh): 27 s on 16 vCPUs (AMD EPYC).", "r²SCAN single point with independent-particle optics (55 atoms, 3×3×3 k-mesh, 333 bands, k·p interpolation between the k-points): 51 s on 16 vCPUs (AMD EPYC).", "r²SCAN single point with independent-particle optics (55 atoms, 3×3×3 k-mesh, 1 k-point for the optics, 95 empty bands): 40 s on 16 vCPUs (AMD EPYC).", "Together these used 31 vCPU-minutes."]}}